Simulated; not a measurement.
{"formula": "Rh2IrO6", "space_group": "P4_2/mnm", "property": "electric field gradients and quadrupole couplings", "method": {"name": "r²SCAN", "program": "dft", "known_error": "These runs use the DFT code's usual PAW data, as the ground state did."}, "notes": ["The gradients are for atoms at rest. Vzz is the tensor's principal value of largest size. A coupling is the size of eQVzz/h, for the isotope's tabulated quadrupole moment Q (Stone, IAEA, INDC(NDS)-0833, 2021). A site's number counts its element's sites in the structure's order.", "Spin–orbit coupling is left out, which can move the gradients at and beside Ir. In our tests it moved some heavy elements' by next to nothing, and Bi's in Bi₂Se₃ by over half.", "The gradients are those of the magnetic state, whose order, uneven filling of the orbitals or slight distortion can give a site a gradient or an asymmetry that the structure's symmetry forbids. Where it makes a site's atoms differ, the largest is given. An NQR line leaves out the hyperfine field of that order, which would split it.", "The remaining notes are on the crystal's structure and ground state.", "Without a U, r²SCAN can turn an insulating oxide or halide with moments into a metal.", "r²SCAN can give a metal moments that are too large, or that the real one lacks, and can choose the wrong order."], "caution": "Some of these results are doubtful; see the notes after them.", "structure": {"cell": {"a": 4.491, "c": 9.331}, "sites": [["Rh", "4e", 0, 0, 0.3334], ["Ir", "2a", 0, 0, 0], ["O", "4f", 0.3034, 0.3034, 0], ["O", "8j", 0.3087, 0.3087, 0.3343]], "relaxed_in": "r²SCAN", "starting_structure": "a guess, made by putting other elements into another crystal's structure, and relaxing or resizing it with learned potentials"}, "values": {"sites": {"Rh": {"Vzz_1e21_V_per_m2": -3.95, "asymmetry": 0.77}, "Ir": {"Vzz_1e21_V_per_m2": -23.8, "asymmetry": 0.13, "Vzz_axis": "along c", "isotope": "191Ir", "quadrupole_coupling_size_MHz": 470, "highest_NQR_line_MHz": 236}, "O1": {"Vzz_1e21_V_per_m2": -8.33, "asymmetry": 0.4, "isotope": "17O", "quadrupole_coupling_size_MHz": 5.15, "highest_NQR_line_MHz": 1.5}, "O2": {"Vzz_1e21_V_per_m2": -9.11, "asymmetry": 0.18, "isotope": "17O", "quadrupole_coupling_size_MHz": 5.64, "highest_NQR_line_MHz": 1.68}}}, "ground_state": {"method": "r²SCAN", "program": "dft", "energy_above_hull_meV_per_atom": 0, "magnetic_order": "ferromagnetic", "kind_of_order_is_decided_in_this_method": false}, "notes_on_the_results": {"notes": ["By Löwdin's projections in the DFT code, Ir's d orbitals hold 6.87 electrons, and dxy + dx²−y² − (dxz + dyz)/2 − dz² is −0.11, with z along the axis of Vzz. These counts move charge from anions to cations, so they compare only between sites with like neighbours, and to about 0.03 electron. A positive imbalance makes Vzz more positive, but uneven p orbitals, which aren't counted, often outweigh it.", "The gradient at Ir is less sure than the known error says.", "At Rh, O1 and O2, a coarser mesh of k-points may change the gradient by up to a quarter, or by 0.04 × 10²¹ V/m² where it is small.", "The remaining notes are on the crystal's structure and ground state.", "The magnetic order is undecided, since the lowest states are too close to rank with confidence.", "The moments vanish in a run with spin–orbit coupling, so the magnetic order that is given may exist only without it."]}, "run_times": {"this_property": ["r²SCAN single point with electric field gradients (18 atoms, 980 k-points, spin-polarised): 99 s on 4 vCPUs (Intel Xeon).", "r²SCAN single point with electric field gradients on a coarser k-mesh as a check (18 atoms, 486 k-points, spin-polarised): 3.5 min on 4 vCPUs (Intel Xeon).", "r²SCAN single point (18 atoms, 512 k-points, spin-polarised): 25 s on 16 vCPUs (AMD EPYC).", "Together these used 27 vCPU-minutes."]}}